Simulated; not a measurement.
{"material": "amorphous Hf₆₄Sr₃₆ oxide", "family": "amorphous high-κ oxides", "design": {"base": "Hf", "second": "Sr", "second_percent": 36, "third": null, "third_percent": 0, "fourth": null, "fourth_percent": 0, "nitrogen": 0}, "nominal_atomic_percent": {"Hf": 24.24, "O": 62.12, "Sr": 13.64}, "method": "One cell of this glass, which learned potentials quenched from the melt and DFT then relaxed. One cell's values scatter about the glass's. Springs kept the hot anions from pairing. So fast a quench leaves more disorder than a real glass has, and the composition may really crystallise or unmix. VASP then calculated the cells in r²SCAN+rVV10 at one k-point, without spin. A cell counts as relaxed if no force is over 0.15 eV/Å. A learned potential proposes how the ions follow a strain or a field, and directions in which it slides are pinned. That can leave one cell's modulus a fifth too high. The moduli are Voigt's averages, an upper bound. Neighbours are counted within 1.32 times the cation's usual distance to its three nearest anions, and their means are over the cations. The mean bond length averages each kind of bond's median. The formation energy is from the elements' crystals and molecules, whose runs had their own cutoff and k-meshes, with no correction. The electrons' responses are plain r²SCAN's. The spectrum is of independent electrons on a finer mesh, with the empty bands raised by HSE06's shift. Tauc's line is fitted where α is 30,000 to 200,000 per cm, and no gap is given where it ends well below the cells' lowest transitions. The index is at 633 nm, from ε∞ in a finite field, with that spectrum's dispersion.", "check_against_measurements": {"summary": "Against measurements on dense films and bulk glasses of oxides and oxynitrides, this method's mean error, and its root-mean-square error in a change, were: density 1% low and 5% (45 cases); Young's modulus 18% low and 21% (29 cases); index 1% high and 3% (34 cases); dielectric constant κ 3% low and 37% (76 cases); Tauc gap 13% low and 23% (31 cases, and 1 with no value). Over amorphous materials of all sorts, they were 1% high and 2% for 50 bond lengths, and 1% high and 13% for 53 coordination numbers. No formation energy or thermal conductivity was compared.", "properties": {"density": {"bar": "met", "least_change_taken_as_resolved": "12%"}, "Young's modulus": {"bar": "missed, with an error in a change of 21% (23% among films), against a bar of 11% and 64% for predicting no change", "least_change_taken_as_resolved": "26%"}, "refractive index": {"bar": "missed, with an error in a change of 4.1% among films, against a bar of 3.5% and 19% for predicting no change", "least_change_taken_as_resolved": "7%"}, "dielectric constant κ": {"bar": "missed, with an error in a change of 37% (45% among films), against a bar of 15% and 90% for predicting no change", "least_change_taken_as_resolved": "57%"}, "Tauc gap": {"bar": "missed, with an error in a change of 23%, against a bar of 9% and 39% for predicting no change", "least_change_taken_as_resolved": "26%"}, "mean bond length": {"bar": "missed, with an error in a change of 2.7% among films, against a bar of 2% and 22% for predicting no change", "least_change_taken_as_resolved": "4%"}, "mean coordination number": {"bar": "missed, with an error in a change of 13% (15% among films), against a bar of 10% and 69% for predicting no change", "least_change_taken_as_resolved": "17%"}}}, "atoms_in_the_cell": {"Hf": 24, "O": 61, "Sr": 13}, "density_g_per_cm3": 7.447, "youngs_modulus_gpa": 97.151, "mean_coordination": 6.243, "mean_bond_length_angstrom": 2.254, "formation_energy_ev_per_atom": -3.59, "static_dielectric_constant": 15.713, "refractive_index": 1.944, "tauc_gap_ev": 5.438, "bulk_modulus_gpa": 86.018, "shear_modulus_gpa": 37.031, "electronic_dielectric_constant": 3.674, "hse06_gap_between_levels_at_gamma_ev": 5.099, "failures": [], "structure_from_the_learned_potential": {"cubic_cell_side_angstrom": 11.293, "positions_angstrom": {"Hf": [[4.373, 1.874, 7.306], [1.103, 2.375, 7.722], [6.45, 4.899, 6.279], [6.164, 0.854, 1.263], [4.187, 6.565, 3.687], [6.511, 7.872, 5.16], [7.32, 7.478, 8.778], [11.162, 4.393, 2.189], [2.677, 6.08, 0.269], [10.528, 8.304, 7.627], [3.944, 3.266, 10.289], [10.645, 7.884, 1.89], [9.336, 9.834, 4.271], [6.223, 10.923, 4.318], [0.984, 0.885, 11.222], [0.97, 7.963, 4.596], [3.0, 2.275, 1.841], [5.438, 4.674, 1.532], [5.111, 2.804, 4.255], [1.302, 8.837, 9.907], [9.379, 1.412, 2.154], [6.689, 10.172, 7.471], [7.196, 3.731, 9.115], [9.477, 2.256, 10.507]], "O": [[4.659, 3.628, 6.182], [6.527, 5.629, 8.314], [2.684, 8.77, 8.447], [5.486, 9.653, 5.784], [6.335, 10.4, 0.382], [2.95, 2.438, 8.707], [10.201, 0.224, 3.616], [9.226, 9.296, 2.053], [9.796, 6.094, 1.681], [3.198, 5.162, 9.862], [1.834, 0.584, 1.79], [11.127, 5.119, 4.078], [2.494, 1.262, 6.576], [5.496, 1.178, 5.469], [2.513, 6.633, 4.738], [4.515, 1.531, 0.247], [10.316, 0.502, 0.388], [10.311, 8.066, 3.993], [7.983, 1.657, 0.62], [8.166, 1.815, 9.077], [5.016, 11.267, 2.767], [5.139, 6.429, 5.562], [6.899, 3.705, 4.692], [9.539, 3.028, 3.261], [11.012, 8.455, 0.031], [2.715, 8.047, 11.206], [11.104, 9.81, 8.815], [7.428, 9.194, 3.912], [2.104, 2.479, 11.184], [0.886, 5.527, 0.808], [11.217, 1.778, 9.385], [0.378, 7.209, 6.4], [5.407, 2.823, 8.793], [1.424, 3.269, 2.64], [1.878, 9.71, 4.661], [1.253, 7.963, 2.569], [5.045, 0.089, 7.985], [5.655, 2.785, 2.275], [10.447, 2.94, 0.912], [7.928, 3.79, 7.176], [7.561, 0.729, 3.083], [4.993, 8.361, 3.538], [4.134, 6.462, 1.608], [5.929, 4.201, 10.926], [9.231, 6.892, 8.163], [11.011, 1.853, 6.358], [1.994, 10.72, 10.485], [3.569, 4.105, 0.936], [3.29, 2.022, 3.848], [8.889, 4.123, 10.138], [4.266, 4.559, 3.549], [7.884, 11.054, 5.809], [7.879, 7.577, 10.647], [7.423, 8.346, 6.8], [7.754, 6.208, 5.449], [10.304, 9.646, 6.063], [0.505, 7.19, 9.01], [6.463, 6.033, 2.573], [5.793, 8.796, 8.714], [8.3, 9.835, 8.606], [1.102, 4.233, 7.18]], "Sr": [[2.025, 4.2, 4.81], [10.178, 5.199, 6.468], [10.112, 6.168, 10.464], [2.999, 9.645, 2.237], [2.43, 6.358, 7.778], [9.8, 0.21, 7.721], [3.229, 10.065, 6.631], [8.585, 2.082, 5.348], [4.393, 10.158, 10.078], [6.816, 8.253, 1.568], [8.452, 5.208, 3.456], [8.963, 9.881, 10.904], [1.142, 0.797, 4.443]]}}, "structure_relaxed_by_dft": {"cubic_cell_side_angstrom": 11.258, "positions_angstrom": {"Hf": [[4.393, 1.846, 7.28], [1.144, 2.37, 7.723], [6.426, 4.879, 6.27], [6.163, 0.888, 1.268], [4.054, 6.573, 3.701], [6.436, 7.805, 5.089], [7.327, 7.392, 8.788], [11.107, 4.334, 2.166], [2.667, 6.039, 0.254], [10.43, 8.334, 7.653], [3.954, 3.263, 10.258], [10.568, 7.868, 1.861], [9.265, 9.817, 4.221], [6.17, 10.873, 4.27], [0.944, 0.948, 0.002], [0.82, 8.007, 4.644], [3.031, 2.308, 1.857], [5.42, 4.711, 1.562], [5.078, 2.828, 4.268], [1.315, 8.862, 9.892], [9.37, 1.348, 2.095], [6.74, 10.074, 7.433], [7.172, 3.7, 9.104], [9.46, 2.205, 10.449]], "O": [[4.652, 3.619, 6.189], [6.484, 5.567, 8.313], [2.765, 8.78, 8.482], [5.497, 9.63, 5.785], [6.383, 10.417, 0.36], [2.977, 2.409, 8.686], [10.163, 0.26, 3.636], [9.2, 9.356, 2.045], [9.775, 6.043, 1.643], [3.208, 5.159, 9.801], [1.77, 0.668, 1.86], [11.031, 5.026, 4.076], [2.507, 1.232, 6.574], [5.514, 1.178, 5.431], [2.393, 6.661, 4.768], [4.532, 1.531, 0.221], [10.222, 0.425, 0.322], [10.147, 7.975, 3.948], [7.953, 1.735, 0.626], [8.168, 1.702, 9.035], [4.965, 11.219, 2.723], [5.063, 6.381, 5.531], [6.884, 3.709, 4.657], [9.478, 3.037, 3.103], [10.949, 8.457, 0.003], [2.665, 8.015, 11.219], [11.22, 9.872, 8.692], [7.361, 9.145, 3.865], [2.149, 2.481, 11.148], [0.872, 5.48, 0.761], [11.22, 1.768, 9.348], [0.285, 7.163, 6.407], [5.422, 2.76, 8.791], [1.496, 3.373, 2.621], [1.841, 9.705, 4.635], [1.168, 7.942, 2.603], [5.096, 0.065, 7.908], [5.55, 2.775, 2.268], [10.618, 2.752, 0.877], [7.892, 3.739, 7.16], [7.527, 0.698, 3.056], [4.893, 8.363, 3.567], [4.116, 6.463, 1.62], [5.944, 4.214, 10.919], [9.193, 6.804, 8.157], [11.003, 1.925, 6.324], [1.987, 10.698, 10.623], [3.579, 4.128, 0.924], [3.27, 2.026, 3.875], [8.894, 4.071, 10.1], [4.216, 4.573, 3.542], [7.925, 10.958, 5.748], [7.888, 7.5, 10.664], [7.24, 8.202, 6.813], [7.707, 6.187, 5.443], [10.385, 9.569, 5.943], [0.49, 7.234, 8.975], [6.431, 6.067, 2.639], [5.959, 8.896, 8.885], [8.541, 9.56, 8.39], [1.135, 4.241, 7.221]], "Sr": [[1.965, 4.195, 4.826], [10.147, 5.148, 6.516], [10.13, 6.119, 10.421], [2.878, 9.633, 2.175], [2.412, 6.378, 7.744], [9.839, 0.227, 7.629], [3.222, 10.019, 6.586], [8.578, 2.077, 5.256], [4.398, 10.277, 10.039], [6.706, 8.242, 1.541], [8.464, 5.244, 3.464], [8.853, 9.834, 10.828], [1.149, 0.795, 4.439]]}}, "run_times": ["melt and quench on the learned potential PET-MAD-S 1.6 (with VASP's single points, to correct its pressure), 6 runs (98 to 100 atoms): 5,362 to 25,077 s each on 4 vCPUs (AMD EPYC).", "r²SCAN+rVV10 relaxation in VASP, 6 runs (98 to 100 atoms): 367 to 4,368 s each on 16 vCPUs (AMD EPYC, Intel Xeon).", "r²SCAN response to a field in VASP, 4 runs (98 to 100 atoms): 1,172 to 2,372 s each on 16 vCPUs (AMD EPYC, Intel Xeon).", "r²SCAN+rVV10 force constants in VASP, 4 runs (98 to 100 atoms): 649 to 926 s each on 16 vCPUs (AMD EPYC, Intel Xeon).", "r²SCAN+rVV10 elastic constants in VASP, 5 runs (98 to 100 atoms): 997 to 2,417 s each on 16 vCPUs (AMD EPYC, Intel Xeon).", "HSE06 levels in VASP, 4 runs (98 to 100 atoms): 327 to 463 s each on 16 vCPUs (AMD EPYC).", "r²SCAN optical spectrum in VASP, 4 runs (98 to 100 atoms): 571 to 1,067 s each on 16 vCPUs (AMD EPYC, Intel Xeon).", "r²SCAN+rVV10 elastic constants in VASP, with no result: 1,559 s on 16 vCPUs (AMD EPYC)."]}